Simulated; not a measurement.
{"formula": "ZrNi2", "space_group": "Fd-3m", "property": "plasma frequency and Fermi velocity", "method": {"name": "r²SCAN", "program": "The DFT code and BoltzTraP2 26.3.1", "known_error": "In our tests on 28 metals, its plasma frequencies missed the measured ones by 13% in the median and were mostly too high, most of all in the magnets Fe and FeSn, at 1.7 and 2.6 times the measured."}, "notes": ["BoltzTraP2 interpolated the bands from 104 irreducible k-points. The sums over the Fermi surface are at 300 K, without spin–orbit coupling. The plasma frequency is Drude's, unscreened. All electrons are taken to have one mean free path λ, which isn't calculated. Correlations that make electrons heavier are left out.", "The remaining notes are on the crystal's structure and ground state.", "A real form can lie above another if it is made at high pressure or temperature. DFT can also misrank two forms, as r²SCAN puts rutile above anatase, and hcp Co above bcc."], "structure": {"origin_choice": 2, "cell": {"a": 6.913}, "sites": [["Zr", "8a", 0.125, 0.125, 0.125], ["Ni", "16d", 0.5, 0.5, 0.5]], "relaxed_in": "r²SCAN", "starting_structure": "a calculated one from the Materials Project"}, "values": {"plasma_frequency_eV": 3.46, "rms_fermi_velocity_1e5_m_per_s": 2.53, "resistivity_times_mean_free_path_1e-16_ohm_m2": 10.8}, "ground_state": {"method": "r²SCAN", "program": "dft", "energy_above_hull_meV_per_atom": 56, "magnetic_order": "none"}, "notes_on_the_results": {"notes": ["The remaining notes are on the crystal's structure and ground state.", "Another structure of this formula, one from Alexandria in space group Cmcm, lies 40 meV per atom below the crystal."]}, "run_times": {"this_property": ["r²SCAN single point with band energies, 3 runs (6 atoms, 8×8×8 k-mesh): from 7 s (bands at 45 k-points) to 16 s (bands at 320 k-points) on 4 vCPUs (AMD EPYC), summing to 32 s.", "BoltzTraP2, band interpolation and Boltzmann transport, 2 runs (6 atoms, 6 bands): 5 s (45 irreducible k-points) and 6 s (104 irreducible k-points) on 4 vCPUs (AMD EPYC).", "Together these used 2.9 vCPU-minutes."]}}